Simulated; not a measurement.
{"material": "amorphous SiO₂/largely crystalline HfO₂ with an oxide layer of 75% Ti and 25% W", "family": "dipole layers between amorphous silica and largely crystalline hafnia", "design": {"dopant": "W", "codopant": "Ti", "share": 75}, "added_cations_1e14_per_cm2": {"Ti": 5.44, "W": 1.81}, "method": "Learned potentials made this structure. NEP89 quenched the two films, and PET-MAD relaxed them, and then, with every mass set to 25 u, melted the middle of the stack at 5000 K, held it at 3200 K for 4.5 ps, cooled it to 1400 K in 9 ps and then to 100 K, and relaxed it. r²SCAN at 500 eV (PAW, Γ point, dipole correction) then relaxed it for up to 12 steps, towards 0.12 eV/Å. Atoms tagged 0 stayed where the potentials put them, and those tagged 2 moved as one body. The undoped stacks' and crystalline oxides' values were calculated beforehand in the DFT code, with the same PAW files. A threshold shift is the vacuum step of a blank, which is the same stack with a layer of HfO₂, less this stack's.", "check_against_measurements": "This method missed its check: for six elements, differences between mean shifts were 0.32 V off, where 0.25 was allowed and predicting no change gives 0.44. That supports a large change's direction, and not its size. The other quantities are unchecked. Measured with Ti alone, in other stacks: about +0.25 V for 1 nm of its oxide (Maeng et al., Applied Physics Letters 96, 082905, 2010). No measured shift was compared for W.", "limits": "There is no silicon channel, gate metal or fixed charge, and the layer was put at the interface by hand. The potentials have no explicit long-range electrostatics. PET-MAD's energies favour large dipoles more than r²SCAN's do, so it probably exaggerates differences between layers. The slab's free faces can set its gap. The melt's height is fixed by an assumed volume for each oxide, which the added thickness mostly repeats.", "note": "This is one small glass. Its step scatters from glass to glass by 0.6 to 1.2 V, depending on the layer, so only the mean of many is a prediction. A state's shares are as the DFT code divides it among the atoms, and another division would give other shares.", "zero_of_the_shifts": "The blank only adds HfO₂ to HfO₂, which should shift nothing, yet its vacuum step lies 0.26 ± 0.05 V from that of the stack with no layer, for an unknown cause. So the zero of these shifts is unsure by about that much, and those from the blank were mostly more negative than the measured ones. This layer's mean shift is negative from the blank and positive from the stack with no layer, so the calculation doesn't show which way it moves a threshold.", "threshold_shift_of_all_cells_V": {"mean": -0.244, "standard_error": 0.078, "cells": 125, "mean_from_the_stack_with_no_layer": 0.011}, "r2SCAN": {"vacuum_step_hafnia_less_silica_eV": -1.434, "slab_gap_eV": 3.173, "highest_filled_state_shares": {"O": 0.96, "Si": 0.0, "Hf": 0.04, "Ti": 0.0, "W": 0.0}, "lowest_empty_state_shares": {"O": 0.32, "Si": 0.0, "Hf": 0.03, "Ti": 0.38, "W": 0.27}, "threshold_shift_V": 0.039, "largest_force_left_eV_per_angstrom": 0.09, "dopants": {"Ti": {"effective_coordination_number": 4.37, "oxygen_bond_angstrom": 1.866, "share_of_its_oxygens_on_Si": 0.12, "share_of_its_oxygens_on_Hf": 0.76}, "W": {"effective_coordination_number": 4.92, "oxygen_bond_angstrom": 1.865, "share_of_its_oxygens_on_Si": 0.27, "share_of_its_oxygens_on_Hf": 0.45}}, "Si_O_Si_bridges": 44, "oxygens_on_one_Si": 8, "O_O_bonds": 0}, "structure_from_the_learned_potentials": {"cell_angstrom": [10.5, 10.5, 29.0], "elements": "O O Si O Si O O O O O Si Si O O O O O O O Si O O Si O O O O O Si O O O O Si O Si O Si O O Si O O O Si O O O Si O Si Si Si Si Si O O O O O O O O O Si Si Si Si O Si O Si O O O Hf O O O O O O O Hf Hf O O O O O Hf Hf O O O O O O Hf Hf O O Hf O Hf O O Hf Hf O Hf Hf O O Hf O Hf O O Hf O O O O O O Hf O Hf O O Hf O O O Hf O Hf Hf O O Hf Hf O O O O Ti O O O O O O O Ti O O W O O O O O Ti W O Ti Ti Ti", "tags": "11101100100001111100010011001010101110101001101101000000001100000111111121221212111222211121221111211111122112211222122221212222112211121122211211111111111111111111111111", "positions_angstrom": [[10.234, 3.239, 11.863], [10.264, 4.683, 9.401], [2.043, 0.601, 9.342], [2.556, 7.418, 8.562], [0.983, 2.272, 11.506], [9.78, 6.687, 15.613], [2.048, 0.667, 7.735], [3.734, 3.728, 5.801], [1.64, 9.563, 9.689], [0.396, 8.59, 7.517], [4.088, 7.032, 8.212], [5.14, 9.681, 6.682], [4.251, 5.845, 7.124], [0.942, 1.581, 10.033], [4.902, 10.454, 11.686], [7.765, 3.804, 12.36], [0.155, 7.341, 9.754], [0.988, 5.676, 11.53], [7.866, 5.01, 7.412], [4.957, 4.532, 6.486], [5.914, 10.472, 7.884], [8.204, 0.038, 9.079], [1.022, 4.642, 8.375], [4.654, 8.32, 7.422], [6.092, 1.571, 9.949], [6.467, 8.972, 10.155], [7.579, 8.41, 7.713], [7.849, 2.363, 8.152], [8.808, 2.572, 12.216], [9.134, 9.117, 5.64], [7.014, 2.164, 17.378], [1.551, 3.405, 7.463], [7.188, 4.26, 9.798], [1.189, 8.236, 8.865], [6.536, 9.022, 13.03], [10.268, 5.943, 10.48], [4.636, 7.878, 11.696], [7.139, 3.821, 8.232], [3.651, 5.465, 11.564], [9.204, 5.132, 5.269], [2.285, 4.837, 11.023], [6.347, 9.361, 5.607], [3.873, 10.435, 6.009], [2.29, 4.89, 9.384], [5.722, 9.08, 11.622], [7.524, 7.031, 5.526], [6.235, 5.808, 11.68], [2.228, 3.302, 11.522], [2.306, 0.413, 6.151], [3.48, 1.118, 9.896], [7.704, 5.474, 5.864], [7.001, 9.549, 8.707], [0.225, 5.644, 5.657], [2.143, 3.384, 5.921], [7.676, 8.526, 6.087], [5.615, 3.677, 7.702], [6.231, 4.824, 5.457], [2.024, 1.841, 5.418], [4.932, 6.548, 9.486], [8.461, 1.751, 10.884], [0.423, 7.21, 5.201], [0.58, 5.734, 7.251], [1.295, 9.807, 5.486], [1.266, 4.502, 5.092], [0.193, 8.676, 5.926], [4.86, 6.41, 11.097], [7.513, 4.95, 11.222], [7.662, 1.488, 9.529], [8.796, 5.949, 11.13], [8.884, 5.901, 16.704], [4.702, 2.467, 11.995], [4.776, 1.323, 10.85], [9.237, 6.946, 22.073], [4.048, 0.604, 20.235], [7.487, 9.699, 23.847], [5.74, 8.41, 23.467], [4.733, 0.896, 17.427], [2.241, 4.426, 21.883], [1.464, 8.963, 16.361], [3.991, 2.016, 23.906], [2.654, 10.021, 18.46], [5.018, 8.317, 18.912], [4.68, 2.949, 19.45], [9.243, 3.167, 23.471], [0.489, 0.582, 22.372], [5.745, 4.418, 21.886], [0.493, 2.016, 23.9], [1.756, 6.894, 14.61], [0.198, 5.53, 20.27], [9.753, 10.053, 18.122], [9.238, 8.411, 23.465], [3.036, 0.105, 16.33], [3.984, 9.7, 23.841], [7.488, 7.258, 23.894], [0.961, 1.149, 12.658], [9.022, 1.54, 13.455], [6.635, 8.206, 15.957], [7.22, 3.127, 19.748], [7.489, 5.827, 22.367], [9.094, 3.765, 19.682], [7.544, 0.608, 20.323], [4.115, 1.539, 14.953], [5.677, 4.629, 19.752], [9.372, 10.045, 15.433], [2.081, 5.649, 19.2], [3.986, 7.26, 23.893], [3.989, 4.455, 23.839], [2.29, 1.679, 19.46], [9.315, 6.832, 19.52], [0.484, 9.701, 23.838], [3.987, 5.829, 22.367], [8.619, 0.805, 16.899], [1.41, 3.534, 19.033], [7.493, 2.014, 23.908], [3.99, 0.582, 22.379], [0.491, 4.457, 23.834], [6.695, 8.276, 17.952], [5.743, 9.669, 21.888], [2.24, 6.948, 22.069], [5.743, 3.164, 23.474], [2.242, 1.696, 22.085], [0.763, 0.791, 20.216], [5.739, 6.942, 22.077], [7.72, 5.555, 20.174], [2.236, 9.672, 21.883], [9.241, 4.421, 21.884], [2.242, 3.168, 23.469], [5.742, 1.693, 22.092], [3.655, 9.072, 19.979], [2.307, 7.729, 19.557], [9.24, 1.697, 22.087], [7.49, 0.579, 22.38], [7.226, 10.182, 18.097], [9.317, 4.858, 17.947], [6.815, 0.512, 15.421], [2.238, 8.412, 23.462], [3.954, 5.62, 20.196], [6.048, 1.469, 19.127], [0.488, 5.831, 22.361], [7.494, 4.455, 23.842], [9.233, 9.672, 21.886], [0.95, 8.796, 18.366], [2.518, 5.344, 15.546], [0.489, 7.261, 23.889], [5.933, 3.417, 14.757], [9.531, 2.275, 18.356], [3.176, 4.078, 14.138], [4.406, 2.904, 13.747], [0.307, 9.281, 13.677], [4.771, 3.584, 16.879], [0.447, 6.887, 18.129], [4.705, 5.957, 15.383], [7.654, 5.156, 15.91], [8.334, 7.087, 17.692], [7.785, 8.3, 19.796], [8.802, 9.799, 19.788], [1.928, 1.661, 17.428], [0.989, 4.201, 16.119], [5.797, 4.893, 16.236], [10.27, 8.533, 20.01], [10.046, 1.883, 15.863], [1.6, 0.701, 15.035], [2.88, 5.665, 17.456], [5.97, 5.667, 17.918], [5.66, 1.839, 16.105], [10.498, 0.538, 14.253], [4.303, 9.439, 15.298], [6.033, 9.386, 14.787], [0.532, 2.878, 17.208], [0.485, 8.02, 15.075]]}, "structure_after_r2SCAN": {"cell_angstrom": [10.5, 10.5, 29.0], "elements": "O O Si O Si O O O O O Si Si O O O O O O O Si O O Si O O O O O Si O O O O Si O Si O Si O O Si O O O Si O O O Si O Si Si Si Si Si O O O O O O O O O Si Si Si Si O Si O Si O O O Hf O O O O O O O Hf Hf O O O O O Hf Hf O O O O O O Hf Hf O O Hf O Hf O O Hf Hf O Hf Hf O O Hf O Hf O O Hf O O O O O O Hf O Hf O O Hf O O O Hf O Hf Hf O O Hf Hf O O O O Ti O O O O O O O Ti O O W O O O O O Ti W O Ti Ti Ti", "tags": "11101100100001111100010011001010101110101001101101000000001100000111111121221212111222211121221111211111122112211222122221212222112211121122211211111111111111111111111111", "positions_angstrom": [[10.268, 3.272, 11.77], [10.263, 4.682, 9.396], [2.063, 0.594, 9.334], [2.556, 7.418, 8.562], [1.036, 2.339, 11.418], [10.116, 6.764, 15.439], [2.048, 0.667, 7.735], [3.734, 3.728, 5.801], [1.63, 9.568, 9.693], [0.396, 8.59, 7.517], [4.088, 7.032, 8.212], [5.14, 9.681, 6.682], [4.251, 5.845, 7.124], [0.988, 1.64, 9.957], [4.975, 10.498, 11.732], [7.807, 3.795, 12.324], [0.145, 7.349, 9.742], [0.975, 5.702, 11.519], [7.866, 5.01, 7.412], [4.957, 4.532, 6.486], [5.914, 10.472, 7.884], [8.222, 0.027, 9.058], [1.022, 4.642, 8.375], [4.654, 8.32, 7.422], [6.122, 1.539, 9.92], [6.473, 8.977, 10.142], [7.579, 8.41, 7.713], [7.849, 2.363, 8.152], [8.871, 2.582, 12.178], [9.134, 9.117, 5.64], [7.32, 2.304, 17.252], [1.551, 3.405, 7.463], [7.185, 4.266, 9.791], [1.189, 8.236, 8.865], [6.737, 9.082, 12.936], [10.257, 5.952, 10.463], [4.726, 7.916, 11.752], [7.139, 3.821, 8.232], [3.626, 5.578, 11.554], [9.204, 5.132, 5.269], [2.293, 4.904, 11.004], [6.347, 9.361, 5.607], [3.873, 10.435, 6.009], [2.288, 4.928, 9.368], [5.794, 9.122, 11.623], [7.524, 7.031, 5.526], [6.226, 5.777, 11.691], [2.272, 3.367, 11.486], [2.306, 0.413, 6.151], [3.507, 1.07, 9.907], [7.704, 5.474, 5.864], [7.001, 9.549, 8.707], [0.225, 5.644, 5.657], [2.143, 3.384, 5.921], [7.676, 8.526, 6.087], [5.615, 3.677, 7.702], [6.231, 4.824, 5.457], [2.024, 1.841, 5.418], [4.941, 6.592, 9.498], [8.488, 1.722, 10.88], [0.423, 7.21, 5.201], [0.58, 5.734, 7.251], [1.295, 9.807, 5.486], [1.266, 4.502, 5.092], [0.193, 8.676, 5.926], [4.884, 6.458, 11.109], [7.52, 4.952, 11.211], [7.693, 1.476, 9.52], [8.787, 5.968, 11.113], [9.216, 6.011, 16.54], [4.77, 2.54, 11.894], [4.814, 1.323, 10.83], [9.651, 7.118, 21.906], [4.479, 0.742, 20.064], [7.902, 9.871, 23.679], [6.154, 8.582, 23.3], [5.018, 1.079, 17.328], [2.656, 4.598, 21.716], [1.77, 9.111, 16.211], [4.406, 2.188, 23.738], [3.025, 10.167, 18.29], [5.378, 8.429, 18.827], [4.993, 3.106, 19.327], [9.658, 3.34, 23.304], [0.903, 0.754, 22.205], [6.16, 4.59, 21.719], [0.907, 2.188, 23.733], [2.117, 7.054, 14.43], [0.604, 5.702, 20.1], [10.088, 10.237, 18.022], [9.652, 8.583, 23.298], [3.322, 0.252, 16.166], [4.399, 9.872, 23.674], [7.903, 7.431, 23.726], [1.074, 1.204, 12.547], [9.153, 1.589, 13.43], [6.905, 8.291, 15.842], [7.548, 3.263, 19.604], [7.903, 5.999, 22.2], [9.408, 3.925, 19.554], [7.931, 0.758, 20.154], [4.368, 1.683, 14.87], [6.035, 4.773, 19.589], [9.59, 10.196, 15.38], [2.47, 5.82, 19.038], [4.401, 7.433, 23.726], [4.403, 4.628, 23.671], [2.736, 1.87, 19.246], [9.709, 6.976, 19.324], [0.899, 9.874, 23.67], [4.402, 6.002, 22.2], [8.931, 0.983, 16.825], [1.839, 3.711, 18.826], [7.908, 2.186, 23.74], [4.404, 0.754, 22.212], [0.905, 4.629, 23.667], [7.028, 8.381, 17.821], [6.157, 9.841, 21.721], [2.654, 7.121, 21.902], [6.158, 3.337, 23.306], [2.656, 1.869, 21.917], [1.228, 0.982, 20.048], [6.153, 7.115, 21.909], [8.113, 5.693, 20.005], [2.651, 9.844, 21.716], [9.656, 4.594, 21.716], [2.656, 3.34, 23.302], [6.157, 1.865, 21.924], [3.991, 9.223, 19.821], [2.647, 7.887, 19.387], [9.654, 1.869, 21.92], [7.905, 0.752, 22.213], [7.517, 10.3, 17.936], [9.689, 5.006, 17.799], [7.042, 0.637, 15.286], [2.652, 8.585, 23.295], [4.342, 5.79, 20.033], [6.354, 1.59, 19.013], [0.903, 6.004, 22.194], [7.908, 4.627, 23.674], [9.648, 9.844, 21.719], [1.3, 8.978, 18.211], [2.851, 5.517, 15.4], [0.904, 7.433, 23.722], [6.21, 3.52, 14.643], [9.87, 2.449, 18.239], [3.442, 4.196, 14.028], [4.665, 3.023, 13.652], [0.503, 9.374, 13.603], [5.107, 3.76, 16.779], [0.798, 7.073, 17.937], [5.03, 6.09, 15.21], [7.985, 5.244, 15.769], [8.679, 7.214, 17.516], [8.161, 8.418, 19.641], [9.166, 9.917, 19.66], [2.231, 1.803, 17.254], [1.335, 4.367, 15.982], [6.122, 5.046, 16.093], [10.644, 8.677, 19.858], [10.342, 2.045, 15.736], [1.853, 0.809, 14.881], [3.25, 5.869, 17.291], [6.311, 5.847, 17.769], [5.967, 1.975, 15.985], [10.712, 0.642, 14.179], [4.576, 9.55, 15.189], [6.303, 9.491, 14.695], [0.866, 3.052, 17.076], [0.811, 8.113, 14.937]]}, "run_times": ["melt and quench of 2 cells with the learned potential PET-MAD, 64 runs (170 atoms): 3,708 to 6,446 s each on 4 vCPUs (AMD EPYC).", "r²SCAN relaxation, 128 runs (170 atoms): 111 to 1,023 s each on 16 vCPUs (AMD EPYC, Intel Xeon).", "HSE06 single point, 4 runs (170 atoms): 633 to 946 s each on 16 vCPUs (AMD EPYC, Intel Xeon)."]}